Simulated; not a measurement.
{"formula": "BaNiN3", "space_group": "C2/m", "property": "Bader charges", "method": {"name": "r²SCAN, with Bader's analysis of the density", "program": "our DFT code", "known_error": "In our tests on over 100 crystals, our DFT code's and VASP's mean charges of an element differed by 0.01 e in the median, and by about 0.3 e at most, in perchlorates, where our DFT code's match a calculation with all the electrons."}, "notes": ["Sites are numbered by element in the order of the structure's list, and are given only where an element's atoms differ by 0.05 e or more.", "A Bader charge is not an oxidation state: in a salt it's usually smaller, and in an alloy it also counts how the atoms share the space.", "Our own script averages the atoms' charges, and gives any maximum of the density on a bond between two like atoms of a non-metal or metalloid to those atoms."], "structure": {"cell": {"a": 11.519, "b": 4.411, "c": 7.71, "beta": 101.69}, "sites": [["Ba", "4i", 0.1726, 0, 0.2976], ["Ni", "4i", 0.4647, 0, 0.3572], ["N", "4i", 0.3549, 0, 0.9935], ["N", "4i", 0.3755, 0, 0.5303], ["N", "4i", 0.4014, 0, 0.1404]], "relaxed_in": "r²SCAN", "starting_structure": "a calculated one from the Alexandria database"}, "values": {"mean_charges_e": {"Ba": 1.47, "Ni": 0.62, "N": -0.7}, "charges_of_unlike_sites_e": {"N1": -0.27, "N2": -1.39, "N3": -0.43}, "mean_basin_volumes_Å3": {"Ba": 28.1, "Ni": 16.5, "N": 16.6}}, "ground_state": {"method": "r²SCAN", "program": "our DFT code", "energy_above_hull_meV_per_atom": 55, "magnetic_order": "none"}, "notes_on_the_results": {"notes": ["The remaining notes are on the crystal's structure and ground state.", "At its size, the gap in r²SCAN is typically 20 to 40% too narrow, by our tests, and can be under half the real one."]}, "run_times": {"this_property": ["Our DFT code, r²SCAN single point with Bader charges (10 atoms, 200 k-points): 23 s on 4 vCPUs (AMD EPYC)."]}}